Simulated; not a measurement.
{"formula": "Ti2Ni2InBi", "space_group": "I-42d", "property": "piezoelectric response", "method": {"name": "r²SCAN, from the Berry phases and stresses of strained cells, the Born charges and the vibrations at Γ, at 0 K", "program": "dft", "known_error": "In our tests of r²SCAN on three crystals like wurtzite, d₃₃ was 2 to 20% from the measured one, and a soft crystal's coefficients, or those whose electrons' and atoms' parts largely cancel, can be much further off."}, "notes": ["The coefficients are the independent ones of one domain, in Voigt's notation, with x along a and y in the plane of a and b. e is for a held strain, and d for a free crystal. Both change sign in the inverted crystal.", "The values leave out spin–orbit coupling.", "The remaining notes are on the crystal's structure and ground state.", "Without spin–orbit coupling, the gap in r²SCAN of a compound of Pb, Bi or Po can be far wider than the real one, as it is in PbTe and Bi₂Te₃."], "values": {"largest_longitudinal_e_C_per_m2": 1.01, "largest_longitudinal_d_pC_per_N": 8.5, "largest_shear_d_pC_per_N": 14.8, "size_of_hydrostatic_d_pC_per_N": 0.0, "largest_longitudinal_g_mV_m_per_N": 29.3, "largest_thickness_coupling_k2_percent": 1.8, "largest_shear_thickness_coupling_k2_percent": 4.5, "largest_clamped_film_e31f_C_per_m2": 1.07, "largest_harvesting_figure_GPa": 4.0, "e_C_per_m2": {"e14": 0.88, "e36": 0.88}, "d_pC_per_N": {"d14": 14.7, "d36": 14.8}, "elastic_constants_GPa": {"C11": 222, "C12": 77.8, "C13": 76.9, "C33": 215, "C44": 59.4, "C66": 59.7}}, "structure": {"cell": {"a": 5.971, "c": 11.973}, "sites": [["Ti", "8c", 0, 0, 0.2436], ["Ni", "8d", 0.2489, 0.25, 0.125], ["In", "4a", 0, 0, 0], ["Bi", "4b", 0, 0, 0.5]], "relaxed_in": "r²SCAN", "starting_structure": "a calculated one from the Open Quantum Materials Database"}, "ground_state": {"method": "r²SCAN", "program": "dft", "energy_above_hull_meV_per_atom": 0, "magnetic_order": "none"}, "notes_on_the_results": {"notes": ["The longitudinal e is largest in size along (x, y, z) = (0.58, 0.58, 0.58), at +1.01 C/m². Of that, +0.20 comes from the electrons with the atoms held, and +0.81 from the atoms' shifts.", "A plate's most nearly longitudinal thickness vibration has a coupling k² of up to 1.8%, with the plate's normal along (x, y, z) = (0.58, 0.58, 0.58). Along it, the static permittivity with the cell held is 31.3, and the stiffness against stretching is 204 GPa. A shear thickness vibration's k² is up to 4.5%, with the normal along (x, y, z) = (0.71, 0.00, 0.71). Its motion is along (x, y, z) = (0.00, 1.00, 0.00), with an e of 0.88 C/m² in size and a stiffness at zero field of 59.5 GPa. The static permittivity along that normal is 31.3.", "In a film that its substrate holds in the plane, the transverse coefficient e₃₁,f, which is the charge on its faces for a stretch in the plane, is up to 1.07 C/m² in size, with the film's normal along (x, y, z) = (0.42, 0.42, 0.80). With that normal, e₃₁,f is −1.07 C/m² for a stretch along (x, y, z) = (0.71, −0.71, 0.00), against −0.38 for one across that. Of the −1.07, −0.22 comes from the electrons with the atoms held, and −0.85 from the atoms' shifts. The harvesting figure e₃₁,f²/ε is up to 4.0 GPa, with the normal along (x, y, z) = (0.43, 0.43, 0.80), where the film's relative permittivity is 32.0.", "In size, the largest longitudinal d is 8.5 pC/N, along (x, y, z) = (0.58, 0.58, 0.58). The largest voltage coefficient g of a plate with electrodes on its faces, which is d over the free crystal's permittivity, both along its normal, is 29.3 mV m/N, along (x, y, z) = (0.58, 0.58, 0.58). The largest shear coefficient of any cut is 14.8 pC/N in size, with the field along c, and the shear in the plane normal to the field. The crystal isn't polar, so an equal pressure on all sides gives no polarisation."]}, "run_times": {"this_property": ["r²SCAN DFPT Γ-point phonons, permittivity and Born charges with their ground state (12 atoms, 200 k-points, further k-points of its own for the field's response): 2.5 min on 16 vCPUs (Intel Xeon).", "r²SCAN single point with Berry-phase polarisation (12 atoms, 8×8×8 k-mesh): 66 s on 4 vCPUs (Intel Xeon).", "r²SCAN single point with Berry-phase polarisation, 4 runs (12 atoms, 8×8×8 k-mesh): 30 to 50 s each on 16 vCPUs (Intel Xeon), summing to 2.8 min.", "Together these used 90 vCPU-minutes."]}}